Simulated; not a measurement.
{"formula": "Sc2FeRuRh4B2", "space_group": "P4/mbm", "property": "electric field gradients and quadrupole couplings", "method": {"name": "r²SCAN", "program": "dft", "known_error": "In our tests on 74 crystals, none a known magnet or with a U, 83 quadrupole couplings lay typically 10% from the measured ones, but small ones can be far off, and in four salts with nearly degenerate d orbitals Fe's Mössbauer splittings were mostly 1.6 to 3 times too large."}, "notes": ["The gradients are for atoms at rest. Vzz is the tensor's principal value of largest size. A coupling is the size of eQVzz/h, for the isotope's tabulated quadrupole moment Q (Stone, IAEA, INDC(NDS)-0833, 2021).", "The gradients are those of the magnetic state, whose order, uneven filling of the orbitals or slight distortion can give a site a gradient or an asymmetry that the structure's symmetry forbids. Where it makes a site's atoms differ, the largest is given. An NQR line leaves out the hyperfine field of that order, which would split it.", "The remaining notes are on the crystal's structure and ground state.", "r²SCAN can give a metal moments that are too large, or that the real one lacks, and can choose the wrong order."], "caution": "Some of these results are doubtful; see the notes after them.", "values": {"sites": {"Sc": {"Vzz_1e21_V_per_m2": -2.25, "asymmetry": 0.84, "isotope": "45Sc", "quadrupole_coupling_size_MHz": 12.0, "highest_NQR_line_MHz": 2.37}, "Fe": {"Vzz_1e21_V_per_m2": -1.54, "asymmetry": 0.0}, "Ru": {"Vzz_1e21_V_per_m2": -5.8, "asymmetry": 0.69, "isotope": "101Ru", "quadrupole_coupling_size_MHz": 64.5, "highest_NQR_line_MHz": 18.0}, "Rh": {"Vzz_1e21_V_per_m2": -3.59, "asymmetry": 0.13}, "B": {"Vzz_1e21_V_per_m2": 0.1, "asymmetry": 0.26, "Vzz_axis": "at right angles to c", "isotope": "11B", "quadrupole_coupling_size_MHz": 0.095, "highest_NQR_line_MHz": 0.048}}}, "structure": {"cell": {"a": 9.3, "c": 3.015}, "sites": [["Sc", "4g", 0.1734, 0.6734, 0], ["Fe", "2a", 0, 0, 0], ["Ru", "2c", 0, 0.5, 0.5], ["Rh", "8j", 0.0723, 0.2141, 0.5], ["B", "4g", 0.3768, 0.8768, 0]], "relaxed_in": "r²SCAN", "starting_structure": "a calculated one from the Materials Project"}, "ground_state": {"method": "r²SCAN", "program": "dft", "energy_above_hull_meV_per_atom": 0, "magnetic_order": "ferromagnetic"}, "notes_on_the_results": {"notes": ["By Löwdin's projections, B's p orbital along the axis of Vzz holds 0.90 electrons, and the two across it 0.87 each on average. These counts move charge from anions to cations, so they compare only between sites with like neighbours, and to about 0.03 electron. In our tests an imbalance of under 0.2 electron followed the gradient poorly.", "At Sc, Fe, Ru and Rh, a coarser mesh of k-points may change the gradient by up to a quarter, or by 0.04 × 10²¹ V/m² where it is small.", "Where the asymmetry is near 1, Vzz's sign and axis say little."]}, "run_times": {"this_property": ["r²SCAN single point with electric field gradients, 2 runs (20 atoms, spin-polarised): 31 s (352 k-points) and 67 s (700 k-points) on 16 vCPUs (AMD EPYC).", "r²SCAN single point (20 atoms, 352 k-points, spin-polarised): 49 s on 16 vCPUs (AMD EPYC).", "Together these used 39 vCPU-minutes."]}}